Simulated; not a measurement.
{"formula": "La6Bi3Sb2Te", "space_group": "C2/m", "property": "relaxed structure and formation energy", "method": {"name": "r²SCAN+rVV10", "program": "dft"}, "notes": ["A learned potential took the relaxation's first steps, and DFT finished it. No distortion of lower symmetry was looked for, except any that an order of spins or orbitals brings, so the crystal may be unstable against one.", "The values with spin–orbit coupling rest on a further run, with no atom moved. All the others leave it out.", "The hull is built from a list of measured and predicted phases of these elements, in the same method. Most of those were relaxed by a learned potential and then loosely by DFT, which in a few left the potential's cell as it was.", "Without spin–orbit coupling, which lowers free atoms of Tl, Pb, Bi and Po, the cohesive energy is too high.", "The states at the Fermi level are averaged over about 0.1 eV.", "A label such as La1 counts that element's sites, in the structure's order.", "Our list of phases has no other structure of this formula, so none was compared."], "structure": {"cell": {"a": 20.228, "b": 4.646, "c": 9.282, "beta": 103.2}, "sites": [["La", "4i", 0.1681, 0, 0.0809], ["La", "4i", 0.1682, 0, 0.5874], ["La", "4i", 0.4986, 0, 0.2461], ["Bi", "2a", 0, 0, 0], ["Bi", "4i", 0.3347, 0, 0.6663], ["Sb", "4i", 0.3339, 0, 0.1679], ["Te", "2c", 0, 0, 0.5]], "relaxed_in": "r²SCAN+rVV10", "before_relaxation": {"source": "a calculated one from the Alexandria database", "space_group": "C2/m", "cell": {"a": 20.289, "b": 4.66, "c": 9.318, "beta": 103.17}, "sites": [["La", "4i", 0.1681, 0, 0.0802], ["La", "4i", 0.1678, 0, 0.5877], ["La", "4i", 0.4984, 0, 0.247], ["Bi", "2a", 0, 0, 0], ["Bi", "4i", 0.3347, 0, 0.6665], ["Sb", "4i", 0.3337, 0, 0.1679], ["Te", "2c", 0, 0, 0.5]]}}, "values": {"formation_energy_eV_per_atom": -1.49, "energy_above_hull_meV_per_atom": 4, "cohesive_energy_eV_per_atom": 4.92, "band_gap_eV": 0.0, "states_at_fermi_level_per_eV_per_atom": 0.24, "unenhanced_sommerfeld_coefficient_mJ_per_K2_per_mol_of_atoms": 0.56, "density_g_per_cm3": 7.16, "volume_Å3_per_atom": 35.39, "magnetic_order": "none", "formation_energy_with_spin_orbit_eV_per_atom": -1.484, "band_gap_with_spin_orbit_eV": 0.0, "states_at_fermi_level_with_spin_orbit_per_eV_per_atom": 0.25, "dimensions_of_bonding": 3, "is_polar": false, "nearest_neighbours_Å": {"La–Sb": 3.24, "La–Bi": 3.26, "La–Te": 3.3}, "neighbours": {"La1": "3 Sb at 3.27 Å and 3 Bi at 3.31 Å", "La2": "2 Sb at 3.26 Å, 3 Bi (1 at 3.28 and 2 at 3.30 Å) and 1 Te at 3.31 Å", "La3": "1 Sb at 3.24 Å, 3 Bi (2 at 3.26 and 1 at 3.28 Å) and 2 Te at 3.30 Å", "Bi1 and Bi2": "6 La at 3.26 to 3.31 Å [octahedron]", "Sb": "6 La (1 at 3.24, 2 at 3.26 and 3 at 3.27 Å) [octahedron]", "Te": "6 La (4 at 3.30 and 2 at 3.31 Å) [TeLa₆ octahedron]"}, "lowest_mixture_of_other_formulas": [{"formula": "La6Bi5Te", "space_group": "C2/m", "share_of_atoms": 0.6, "formation_energy_eV_per_atom": -1.417, "structure_is_from": "Alexandria"}, {"formula": "La6Sb5Te", "space_group": "C2/m", "share_of_atoms": 0.4, "formation_energy_eV_per_atom": -1.609, "structure_is_from": "Alexandria"}], "energy_above_that_mixture_meV_per_atom": 4}, "notes_on_the_results": {"notes": ["The formation energy is relative to double hcp La, rhombohedral Bi, rhombohedral Sb and trigonal Te.", "No lower state came from starting with parallel spins."], "on_the_method": {"known_error": "On compounds with a large volume per atom in our tests, it missed measured formation enthalpies by 0.06 eV per atom and volumes by 1.7% on average. Its competing phases and elements may have used any of our builds. Put on one zero, their energies agreed within 0.13 meV per atom in nine of ten, but about one magnetic run in fifty ended in another state."}}, "run_times": {"relaxation_and_ground_state": ["The learned potential PET-MAD, first guess at the structure, which DFT may not use (12 atoms): 12 s on 4 vCPUs (AMD EPYC).", "r²SCAN+rVV10 single point (12 atoms, 24 k-points, spin-polarised): 23 s on 4 vCPUs (AMD EPYC).", "r²SCAN+rVV10 single point, 3 runs (12 atoms, 96 k-points, light settings): from 8 s to 14 s (spin-polarised) on 16 vCPUs (AMD EPYC), summing to 32 s.", "r²SCAN+rVV10 relaxation, 2 runs (12 atoms): 15 s (96 k-points, 5 steps) and 29 s (240 k-points, 4 steps) on 16 vCPUs (AMD EPYC).", "r²SCAN+rVV10 single point with band energies (12 atoms, 120 k-points, bands at 182 k-points): 35 s on 16 vCPUs (AMD EPYC).", "r²SCAN+rVV10 single point with density of states (12 atoms, 64 k-points, 512-point k-mesh for the density of states): 21 s on 16 vCPUs (AMD EPYC).", "r²SCAN+rVV10+SOC single point with density of states (12 atoms, 64 k-points, 512-point k-mesh for the density of states): 98 s on 16 vCPUs (AMD EPYC).", "Together these used 64 vCPU-minutes."]}}